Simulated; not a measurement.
{"formula": "LaRh2GaSi", "space_group": "P4/nmm", "property": "Bader charges", "method": {"name": "r²SCAN, with Bader's analysis of the density", "program": "our DFT code", "known_error": "In our tests on over 100 crystals, our DFT code's and VASP's mean charges of an element differed by 0.01 e in the median, and by about 0.3 e at most, in perchlorates, where our DFT code's match a calculation with all the electrons."}, "notes": ["Sites are numbered by element in the order of the structure's list, and are given only where an element's atoms differ by 0.05 e or more.", "A Bader charge is not an oxidation state: in a salt it's usually smaller, and in an alloy it also counts how the atoms share the space.", "Our own script averages the atoms' charges, and gives any maximum of the density on a bond between two like atoms of a non-metal or metalloid to those atoms.", "Electrons between the atoms, as in an electride, count as an atom's unless the density has a maximum there."], "values": {"mean_charges_e": {"La": 1.59, "Rh": -1.08, "Ga": 0.18, "Si": 0.38}, "charges_of_unlike_sites_e": {"Rh1": -0.95, "Rh2": -1.2}, "mean_basin_volumes_Å3": {"La": 20.2, "Rh": 20.5, "Ga": 15.3, "Si": 13.8}}, "structure": {"origin_choice": 2, "cell": {"a": 4.18, "c": 10.332}, "sites": [["La", "2c", 0.25, 0.25, 0.2505], ["Rh", "2a", 0.75, 0.25, 0], ["Rh", "2c", 0.25, 0.25, 0.6441], ["Ga", "2b", 0.75, 0.25, 0.5], ["Si", "2c", 0.25, 0.25, 0.8806]], "relaxed_in": "r²SCAN", "starting_structure": "a calculated one from the Open Quantum Materials Database"}, "ground_state": {"method": "r²SCAN", "program": "our DFT code", "energy_above_hull_meV_per_atom": 13, "magnetic_order": "none"}, "notes_on_the_results": {"notes": ["The remaining notes are on the crystal's structure and ground state.", "The crystal lies 13 meV per atom above another structure of this formula, one from OQMD in space group I4mm."]}, "run_times": {"this_property": ["Our DFT code, r²SCAN single point with Bader charges (10 atoms, 486 k-points): 46 s on 4 vCPUs (AMD EPYC)."]}}